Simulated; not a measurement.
{"formula": "Sc2Mo3O12", "space_group": "Pbcn", "property": "elastic stiffness", "method": {"name": "r²SCAN, from the stresses under strains of about 1% with the atoms relaxed, at 0 K", "program": "dft", "known_error": "In our tests of r²SCAN on semiconductors and insulators without moments, the bulk modulus was typically 6% from the measured one (167 crystals), and the shear modulus 4%, mostly too high (57)."}, "notes": ["The constants are the independent ones, in Voigt's notation, with x along a and y in the plane of a and b.", "The first three moduli are a polycrystal's, as Hill's means of Reuss's and Voigt's bounds, and they give the sound speeds and the Debye temperature. The hydrostatic bulk modulus is a single crystal's, in the limit of zero pressure. The minimum conductivity is Cahill's estimate of what vibrations alone would carry in the same solid fully disordered, at high temperature, and isn't the crystal's.", "An elastically stable crystal can still have unstable vibrations.", "The remaining notes are on the crystal's structure and ground state.", "In a wide-gap oxide of Ti, V, Nb, Ta, Mo or W, the gap in r²SCAN is typically 0 to 15% below the measured edge of absorption, by our tests."], "values": {"bulk_modulus_GPa": 32.9, "shear_modulus_GPa": 23.7, "young_modulus_GPa": 57.4, "poisson_ratio": 0.21, "elastically_stable": true, "elastic_constants_GPa": {"C11": 48.7, "C12": 5.8, "C13": 0.4, "C22": 92.7, "C23": 43.1, "C33": 87.5, "C44": 33.5, "C55": 17.6, "C66": 15.8}, "density_g_per_cm3": 3.06, "hydrostatic_bulk_modulus_GPa": 29.5, "bulk_modulus_bounds_GPa": [29.5, 36.4], "shear_modulus_bounds_GPa": [22.1, 25.4], "universal_anisotropy_index": 0.97, "bulk_over_shear_modulus": 1.39, "young_moduli_along_x_y_z_GPa": [48.3, 70.8, 67.4], "linear_compressibilities_along_x_y_z_per_TPa": [19.8, 5.55, 8.61], "longitudinal_sound_speed_km_per_s": 4.59, "transverse_sound_speed_km_per_s": 2.78, "mean_sound_speed_km_per_s": 3.07, "debye_temperature_K": 348, "minimum_lattice_thermal_conductivity_W_per_m_K": 0.82}, "structure": {"cell": {"a": 13.296, "b": 9.591, "c": 9.686}, "sites": [["Sc", "8d", 0.119, 0.2492, 0.0349], ["Mo", "4c", 0, 0.9753, 0.25], ["Mo", "8d", 0.1447, 0.3968, 0.3804], ["O", "8d", 0.0275, 0.3231, 0.4225], ["O", "8d", 0.0592, 0.13, 0.8749], ["O", "8d", 0.0909, 0.0824, 0.1706], ["O", "8d", 0.1402, 0.4216, 0.9074], ["O", "8d", 0.1709, 0.3638, 0.2049], ["O", "8d", 0.2386, 0.3226, 0.4859]], "relaxed_in": "r²SCAN", "starting_structure": "a calculated one from the Materials Project"}, "ground_state": {"method": "r²SCAN", "program": "dft", "energy_above_hull_meV_per_atom": 0, "magnetic_order": "none"}, "run_times": {"this_property": ["r²SCAN relaxation in a fixed cell for the elastic constants, 7 runs (68 atoms, 3×3×3 k-mesh): from 38 s (2 steps) to 2.1 min (7 steps) on 16 vCPUs (AMD EPYC), summing to 11 min."]}}